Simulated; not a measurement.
{"property": "capture of carriers at a defect's level", "host": "rutile SnO₂", "formula": "SnO2", "space_group": "P4_2/mnm", "defect": "Ti on a site of Sn", "symbol": "Ti_Sn", "level": "(+1/0)", "series": ["Capture at the levels of Ti_Sn in rutile SnO₂", "Capture at the (+1/0) level of Ti_Sn in rutile SnO₂, alone and with a neighbouring defect", "Capture at the (+1/0) level of defects on a site of Sn in rutile SnO₂", "Capture at the (+1/0) level of Ti on a cation's site, in several hosts"], "method": "Every value is calculated by DFT, and not measured, in our plane-wave PAW DFT code. Each is under its method's name: the screened hybrid HSE06; DD-r²SCAN, which is r²SCAN with a share of 1/ε∞ = 0.243 of unscreened exact exchange; the middle-range hybrid HISS; or plain r²SCAN, whose gap is too narrow. The cell has 120 sites, on r²SCAN's lattice, with one mean-value k-point and smooth cutoffs centred on 510 eV (HSE06 and HISS) and 540 eV (DD-r²SCAN and r²SCAN). Each charge's start came from a search of many sites, shapes and spins in r²SCAN and HSE06. HSE06 relaxed those starts. To find two states that a downhill path joins, one charge's structure is then given the other charge and relaxed. Each method relaxed both states at those spins, and followed each along the line through the minima, with closed shells kept unpolarised. Lower electronic states were searched for at both minima's structures, and not at the other points. The points take a looser SCF tolerance than the default, which moved a test's energy by under 0.2 meV. Where the carrier leaves its orbital on the defect, the difference of the two curves is extended as a straight line. Levels have Kumagai and Oba's correction (Phys. Rev. B 89, 195205), and count from that method's own band edges. The ions beyond the cell are added, as a second vibration that a point charge displaces, to the relaxation energies, Huang–Rhys factors, light, barriers and cross-sections. Cross-sections follow Alkauskas, Yan and Van de Walle (Phys. Rev. B 90, 075202), on each method's anharmonic curves. All take HSE06's electron–phonon coupling with the bands within 26 meV of the edge, uncorrected for the cell's charge, and a point charge's Sommerfeld factor at HSE06's harmonic mean mass. That analysis is by our own code. There is no spin–orbit coupling, dispersion term, vibrational entropy or narrowing of the gap by vibrations.", "lab_check": {"result": "This kind missed most of the marks that were set before it was compared with measurements. Only its levels passed. The figures are HSE06's, mostly for Si, Ge and GaN, and no gate oxide or silicon nitride was checked.", "levels": "Passed in HSE06 and DD-r²SCAN, and missed in the other two. 55 of 57 were found, and missed by 0.13 eV on average (10% of the gap), and by up to 0.67. DD-r²SCAN's missed by 0.13, HISS's by 0.18 and r²SCAN's by 0.28. Differences within a host missed by 0.14 eV, which is 90% of their mean size, though those over 0.2 eV had the right sign in 93% of pairs. The only three in oxides (Ga₂O₃ and ZnO) were all about 0.4 eV too shallow (34 to 71% of their depth). HSE06's gaps of GaN and AlN are 8% too narrow, and the other hybrids' 5 to 16% too wide. Oxides' gaps may be further off.", "relaxation_energies": "Missed. 20 were too large by 0.17 eV on average (53% of the measured mean), as an offset and not a factor, and the other hybrids' were larger still. In GaN about 0.07 eV of that comes from how the measured ones are defined. Changes within a host were good to 28%, and those over 0.1 eV had the right sign in 96% of pairs. Ten phonon energies were 37% too low, largely as they leave out the ions beyond the cell.", "light": "Missed. All 16 energies were too low, by 0.45 eV on average (17%; DD-r²SCAN's missed by 12% and HISS's by 11%) and by up to 1.3 in ZnO, though changes over 0.2 eV within a host all had the right sign. Ten widths in GaN were within 11% on average, but their order was unreliable.", "cross_sections": "Missed badly. 30 of 44 got a value. The 16 that release under three times their relaxation energy were off by a median factor of 10, and by up to 10⁵. The other 14 were off by a median factor of about 6,000, and by up to 10¹⁰ or more, nearly all too low, as were all 7 at attractive centres.", "barriers": "Missed. The cross-sections' own had a value for only 11, which missed by 0.02 eV on average, or as much as their size. Of the 16 classical barriers on the curves, 8 were under 0.1 eV, and the rest were 0.12 to 2.3 eV. So a high barrier or a small cross-section here doesn't show that the real capture is slow."}, "known_error": "A random sample, of 69 levels of 25 defects, was repeated in HSE06 in a cell about twice as large, at one k-point. In gaps over 2 eV the levels moved by 0.3% of the gap on average, the relaxation energies by 1.5% of their mean and the barriers by 5% of theirs. In narrower gaps those were 1.3%, 7% and 27%, the last mostly in a few cases. Cross-sections typically moved under twofold, but at worst by over 10⁵ (in Ge). By the later, fuller set of those repeats, about one in nine distances between the minima, and one in seven Huang–Rhys factors, moved by 10% or more. Searching 26 crossings in all coordinates changed their barriers by about 20% of their mean, and lowered 5 by over 0.1 eV. In a small cell, VASP's HSE06 repeated 172 sums of the two relaxation energies to 0.3% of their mean in the wider gaps, and to 0.5% in the narrower. In one more it ended in another electronic state, and was 55% higher. A barrier that rests on an extended curve is rough. Searching 47 defects again, with three times the random moves, found a state that was over 0.1 eV lower at 5 of their 154 stable charges (3%), all in oxides.", "definitions": "Q is the mass-weighted distance along the straight line from the higher charge's minimum (x = 0) to the lower's (x = 1). A charge's relaxation energy is its energy at the other's structure above its own minimum. Its phonon energy is from the cell's curvature along Q about that minimum, and its Huang–Rhys factor counts the phonons in its relaxation. A barrier on the curves is the least classical energy at which the two states meet, with the carrier at its band's edge. Tunnelling or a crossing off the line can make a real activation energy far lower, and a repulsive centre's field adds to it. Marcus's is (released − λ)²/4λ, for the mean relaxation energy λ, where the two are within twofold. A capture is inverted if it releases more than the final charge's relaxation energy. Light's energies are vertical ones, between the level and that band's edge. They're given where they lie in the gap and both charges keep the carrier on the defect, and don't show that it glows. A width is at half height, for a Gaussian. It takes one vibration along the line for all those in the cell, and so is narrower than they would give wherever soft and stiff ones both take part. A cross-section is for direct capture by many phonons alone, into one final structure, and is the coefficient over √(3kT/m), with the density-of-states mass. It leaves out capture through excited or hydrogen-like states, other vibrations, Auger capture and light, so a real one can be far larger. The carrier is taken to be in its band, though many oxides trap holes by themselves. A host's atom between the sites, with an empty site beside it, has sometimes just swung aside by about 1 Å, with its bonds whole. A small v is a vacancy.", "band_gap_eV": {"HSE06": 2.86, "DD-r²SCAN": 3.99, "HISS": 4.05, "r²SCAN": 1.78}, "level_above_valence_band_eV": {"HSE06": 0.28, "DD-r²SCAN": 0.93, "HISS": 0.92}, "distance_between_the_minima_u½Å": {"HSE06": 3.03, "DD-r²SCAN": 3.17, "HISS": 3.27}, "longest_move_of_an_atom_Å": {"HSE06": 0.22, "DD-r²SCAN": 0.24, "HISS": 0.24}, "part_of_each_relaxation_energy_from_ions_beyond_the_cell_eV": 0.28, "states": [{"charge": 1, "net_spin_μB": 1, "structure_in_HSE06": "One Ti lies on a 6-fold site of Sn, with 6 O at 1.84 to 2.21 Å.", "relaxation_is_a_rough_one_from_an_extended_curve_in": "HSE06, DD-r²SCAN and HISS", "relaxation_energy_eV": {"HSE06": 1.1, "DD-r²SCAN": 1.27, "HISS": 1.43}, "phonon_energy_meV": {"HSE06": 29, "DD-r²SCAN": 30, "HISS": 30}, "Huang_Rhys_factor": {"HSE06": 32.0, "DD-r²SCAN": 37.0, "HISS": 41.0}}, {"charge": 0, "net_spin_μB": 0, "structure_in_HSE06": "One Ti lies on a 6-fold site of Sn, with 6 O at 1.98 to 2.00 Å.", "relaxation_energy_eV": {"HSE06": 1.27, "DD-r²SCAN": 1.38, "HISS": 1.46}, "phonon_energy_meV": {"HSE06": 32, "DD-r²SCAN": 32, "HISS": 32}, "Huang_Rhys_factor": {"HSE06": 35.0, "DD-r²SCAN": 38.0, "HISS": 40.0}}], "electron_capture": {"reaction": "Ti_Sn(+1) + e⁻ → Ti_Sn(0)", "centre": "attractive", "energy_released_eV": {"HSE06": 2.58, "DD-r²SCAN": 3.06, "HISS": 3.13}, "Marcus's_barrier_eV": {"HSE06": 0.41, "DD-r²SCAN": 0.57, "HISS": 0.49}, "emitted_light_eV": {"HSE06": 1.31, "DD-r²SCAN": 1.68, "HISS": 1.68}, "its_width_at_0_K_eV": {"HSE06": 0.53, "DD-r²SCAN": 0.54, "HISS": 0.55}, "doubts_on_the_cross_section": "The coupling along the line is very weak, as it is where symmetry forbids it, so other vibrations, or a band just past the edge, may carry the capture. An attractive centre often captures much faster through its hydrogen-like states.", "direct_multiphonon_cross_section_at_300_K_cm²": {"HSE06": 2.1e-22, "DD-r²SCAN": 1.6e-24, "HISS": 2.5e-24}, "its_range_among_the_hybrids_in_decades": 2.1, "in_HSE06": {"coupling_eV_per_u½Å": 0.0005, "coupling_taken_at": "Ti_Sn(+1)", "Sommerfeld_factor_at_300_K": 7.0, "coefficient_at_300_K_cm³_per_s": 5.1e-15, "cross_section_cm²": {"150 K": 3.3e-23, "450 K": 1e-21}, "its_activation_energy_near_300_K_eV": 0.1}}, "hole_capture": {"reaction": "Ti_Sn(0) + h⁺ → Ti_Sn(+1)", "centre": "neutral", "energy_released_eV": {"HSE06": 0.28, "DD-r²SCAN": 0.93, "HISS": 0.92}, "barrier_rests_on_an_extended_curve_in": "HSE06, DD-r²SCAN and HISS", "barrier_on_the_curves_eV": {"DD-r²SCAN": 0.03, "HISS": 0.05}, "Marcus's_barrier_eV": {"HSE06": 0.17, "DD-r²SCAN": 0.03, "HISS": 0.05}, "absorbed_light_that_frees_the_carrier_eV": {"HSE06": 1.55, "DD-r²SCAN": 2.31, "HISS": 2.37}, "doubts_on_the_cross_section": "A value over 3.1e-14 cm² passes what s-wave scattering allows at 300 K, so it only shows that the capture is very fast.", "direct_multiphonon_cross_section_at_300_K_cm²": {"HSE06": 1.7e-16, "DD-r²SCAN": 4.2e-14, "HISS": 1.6e-14}, "its_range_among_the_hybrids_in_decades": 2.4, "in_HSE06": {"coupling_eV_per_u½Å": 0.073, "coupling_taken_at": "Ti_Sn(+1)", "Sommerfeld_factor_at_300_K": 1.0, "coefficient_at_300_K_cm³_per_s": 1.7e-09, "cross_section_cm²": {"150 K": 9.6e-18, "450 K": 6.2e-16}, "its_activation_energy_near_300_K_eV": 0.1}}, "agreement_between_methods": {"the_level_lies": {"in the gap's lower half": "HSE06, DD-r²SCAN and HISS"}, "the_lower_barrier_on_the_curves_is": {"the hole's": "HSE06, DD-r²SCAN and HISS"}, "the_electron's_capture_is": {"inverted": "HSE06, DD-r²SCAN and HISS"}, "the_hole's_capture_is": {"not inverted": "HSE06, DD-r²SCAN and HISS"}, "range_of_λ_among_the_hybrids_as_percent_of_its_mean": 20}, "atoms_in_HSE06": {"orbital_that_takes_the_carrier": "By Löwdin's projections at x = 0.5 and one k-point, which can make like atoms differ, it has 68% on O6 (mostly p), and 3% on the half of the atoms that is furthest from the defect.", "bonds_and_near_distances_that_change_most_Å_from_+1_to_0": ["O6–Ti1 2.214 → 2.001", "O1–Ti1 1.842 → 2.002", "Sn2–O6 2.203 → 2.077", "Sn1–O6 2.203 → 2.077", "Sn2–O7 2.018 → 2.075", "O8–Sn1 2.018 → 2.075"], "columns": "atom | place at x = 0, in Å from the defect's middle | move to x = 1, in Å | moments at x = 0 and 1, in μB | Bader charges likewise", "nearest_atoms": ["Ti1 | 0.00 0.00 0.00 | 0.16 0.16 0.00 | -0.01 0.00 | 2.46 2.49", "O1 | -1.31 -1.30 0.00 | 0.05 0.04 0.00 | 0.00 0.00 | -1.25 -1.29", "O2 | -0.74 1.04 1.49 | 0.00 0.01 0.02 | 0.02 0.00 | -1.28 -1.29", "O3 | -0.74 1.04 -1.49 | 0.00 0.01 -0.02 | 0.02 0.00 | -1.28 -1.29", "O4 | 1.05 -0.74 -1.49 | 0.01 0.00 -0.03 | 0.02 0.00 | -1.28 -1.29", "O5 | 1.05 -0.74 1.49 | 0.01 0.00 0.02 | 0.02 0.00 | -1.28 -1.29", "O6 | 1.57 1.56 0.00 | 0.01 0.01 0.00 | 0.84 0.00 | -0.77 -1.29", "Sn1 | 2.60 2.59 1.65 | -0.08 -0.07 -0.07 | 0.01 0.00 | 2.62 2.63", "Sn2 | 2.60 2.59 -1.65 | -0.07 -0.07 0.07 | 0.01 0.00 | 2.62 2.63", "O7 | 3.48 3.48 -3.24 | -0.02 -0.03 0.05 | 0.00 0.00 | -1.31 -1.32", "O8 | 3.48 3.48 3.24 | -0.02 -0.03 -0.05 | 0.00 0.00 | -1.31 -1.32"]}, "curves_in_HSE06": {"columns": "x | Q in u½Å | the cell's energy in eV above its own minimum, of Ti_Sn(+1) | of Ti_Sn(0). Brackets mark a point that the curve leaves out, as one charge's electrons are changing their state there or before it, and a dash one that wasn't obtained.", "points": ["-1.60 | -4.83 | 2.619 | 6.271", "-1.19 | -3.62 | 1.414 | 4.500", "-0.80 | -2.42 | 0.611 | 3.057", "-0.41 | -1.23 | 0.154 | 1.908", "0.00 | 0.00 | 0.000 | 0.992", "0.25 | 0.76 | 0.054 | 0.571", "0.50 | 1.51 | 0.203 | 0.260", "0.75 | 2.27 | (0.379) | 0.067", "1.00 | 3.03 | (0.409) | 0.000", "1.36 | 4.13 | (0.563) | 0.155", "1.71 | 5.18 | (1.011) | 0.622", "2.04 | 6.19 | (1.793) | 1.426", "2.37 | 7.19 | (2.973) | 2.630"]}, "host_crystal": {"primitive_cell_Å": ["0.0000 0.0000 3.2007", "4.7596 0.0000 0.0000", "0.0000 4.7596 0.0000"], "supercell_matrix": [[-2, 2, -1], [2, -1, -2], [-2, -2, 1]], "nearest_image_Å": 12.4, "means_over_directions_in_r²SCAN": {"optical_permittivity": 4.12, "static_permittivity": 11.2, "mean_longitudinal_optical_phonon_meV": 79}, "masses_of_one_band_and_valley_in_HSE06": {"electron": {"density_of_states": 0.23, "harmonic_mean": 0.23}, "hole": {"density_of_states": 1.4, "harmonic_mean": 1.4}}}, "notes_on_the_results": {"notes_with_values_in_HSE06_unless_they_name_another_method": ["In r²SCAN a carrier spread over the cell on relaxing, so there are no values."]}, "run_times": ["HSE06 relaxation and search for lower electronic states in our DFT code, 3 runs (120 atoms): 20 s each on one H100.", "HSE06 in our DFT code: both charges' relaxations, the points of both curves, and the searches for lower electronic states (120 atoms): 164 s on one H100.", "HSE06 relaxation of the perfect supercell, and band edges in the primitive cell, in our DFT code (120 atoms): 16 s on one H200.", "HSE06 electron–phonon couplings with the band edges in our DFT code (120 atoms): 69 s on one H100.", "DD-r²SCAN in our DFT code: both charges' relaxations, the points of both curves, and the searches for lower electronic states (120 atoms): 179 s on one H100.", "DD-r²SCAN relaxation of the perfect supercell, and band edges in the primitive cell, in our DFT code (120 atoms): 12 s on one H200.", "HISS in our DFT code: both charges' relaxations, the points of both curves, and the searches for lower electronic states (120 atoms): 188 s on one H100.", "HISS relaxation of the perfect supercell, and band edges in the primitive cell, in our DFT code (120 atoms): 22 s on one H200.", "r²SCAN in our DFT code: both charges' relaxations, the points of both curves, and the searches for lower electronic states (120 atoms): 446 s on 32 vCPUs (AMD EPYC 9755).", "r²SCAN relaxation of the perfect supercell, and band edges in the primitive cell, in our DFT code (120 atoms): 14 s on 32 vCPUs (Intel Xeon)."]}